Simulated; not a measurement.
{"formula": "Ba3CaSi2O8", "space_group": "P-3m1", "property": "elastic stiffness", "method": {"name": "r²SCAN, from the stresses under strains of about 1% with the atoms relaxed, at 0 K", "program": "dft", "known_error": "In our tests of r²SCAN on semiconductors and insulators without moments, the bulk modulus was typically 6% from the measured one (167 crystals), and the shear modulus 4%, mostly too high (57)."}, "notes": ["The constants are the independent ones, in Voigt's notation, with x along a and y in the plane of a and b.", "The first three moduli are a polycrystal's, as Hill's means of Reuss's and Voigt's bounds, and they give the sound speeds and the Debye temperature. The hydrostatic bulk modulus is a single crystal's, in the limit of zero pressure. The minimum conductivity is Cahill's estimate of what vibrations alone would carry in the same solid fully disordered, at high temperature, and isn't the crystal's.", "An elastically stable crystal can still have unstable vibrations.", "The remaining notes are on the crystal's structure and ground state.", "The gap in r²SCAN is typically 20 to 30% too narrow, by our tests."], "structure": {"cell": {"a": 5.778, "c": 7.388}, "sites": [["Ba", "1a", 0, 0, 0], ["Ba", "2d", "1/3", "2/3", 0.3289], ["Ca", "1b", 0, 0, 0.5], ["Si", "2d", "1/3", "2/3", 0.7778], ["O", "2d", "1/3", "2/3", 0.9949], ["O", "6i", 0.1808, 0.8192, 0.6931]], "relaxed_in": "r²SCAN", "starting_structure": "a calculated one, made by putting other elements into a structure from the Materials Project or the Crystallography Open Database and relaxing it with the learned potential PET-OMat"}, "values": {"bulk_modulus_GPa": 91.1, "shear_modulus_GPa": 52.4, "young_modulus_GPa": 132, "poisson_ratio": 0.26, "elastically_stable": true, "elastic_constants_GPa": {"C11": 162, "C12": 55.0, "C13": 46.9, "C33": 201, "C44": 46.9, "C14": -12.4}, "density_g_per_cm3": 4.95, "hydrostatic_bulk_modulus_GPa": 90.9, "bulk_modulus_bounds_GPa": [90.9, 91.3], "shear_modulus_bounds_GPa": [50.3, 54.5], "universal_anisotropy_index": 0.42, "bulk_over_shear_modulus": 1.74, "young_moduli_along_x_y_z_GPa": [132, 132, 181], "linear_compressibilities_along_x_y_z_per_TPa": [3.94, 3.94, 3.13], "longitudinal_sound_speed_km_per_s": 5.7, "transverse_sound_speed_km_per_s": 3.25, "mean_sound_speed_km_per_s": 3.62, "debye_temperature_K": 434, "minimum_lattice_thermal_conductivity_W_per_m_K": 1.1}, "ground_state": {"method": "r²SCAN", "program": "dft", "energy_above_hull_meV_per_atom": 0, "magnetic_order": "none"}, "run_times": {"this_property": ["r²SCAN relaxation in a fixed cell for the elastic constants, 5 runs (14 atoms, 100 k-points): from 6 s (4 steps) to 13 s (5 steps) on 16 vCPUs (AMD EPYC), summing to 48 s."]}}